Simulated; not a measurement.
{"formula": "NiPd5Pt2", "space_group": "I4/mmm", "property": "Bader charges", "method": {"name": "r²SCAN, with Bader's analysis of the density", "program": "our DFT code", "known_error": "In our tests on over 100 crystals, our DFT code's and VASP's mean charges of an element differed by 0.01 e in the median, and by about 0.3 e at most, in perchlorates, where our DFT code's match a calculation with all the electrons."}, "notes": ["Sites are numbered by element in the order of the structure's list, and are given only where an element's atoms differ by 0.05 e or more.", "A Bader charge is not an oxidation state: in a salt it's usually smaller, and in an alloy it also counts how the atoms share the space.", "Our own script averages the atoms' charges, and gives any maximum of the density on a bond between two like atoms of a non-metal or metalloid to those atoms.", "Electrons between the atoms, as in an electride, count as an atom's unless the density has a maximum there.", "The values leave out spin–orbit coupling.", "The remaining notes are on the crystal's structure and ground state.", "r²SCAN can give a metal moments that are too large, or that the real one lacks, and can choose the wrong order."], "caution": "The crystal's structure or ground state is in some doubt; see the notes after the results.", "structure": {"cell": {"a": 3.873, "c": 15.601}, "sites": [["Ni", "2a", 0, 0, 0], ["Pd", "2b", 0, 0, 0.5], ["Pd", "8g", 0, 0.5, 0.1207], ["Pt", "4e", 0, 0, 0.2513]], "relaxed_in": "r²SCAN", "starting_structure": "a calculated one from the Alexandria database"}, "values": {"mean_charges_e": {"Ni": 0.39, "Pd": -0.02, "Pt": -0.15}, "charges_of_unlike_sites_e": {"Pd1": -0.1, "Pd2": 0.0}, "mean_basin_volumes_Å3": {"Ni": 11.2, "Pd": 14.6, "Pt": 16.3}}, "ground_state": {"method": "r²SCAN", "program": "our DFT code", "energy_above_hull_meV_per_atom": 44, "magnetic_order": "ferromagnetic"}, "notes_on_the_results": {"notes": ["The remaining notes are on the crystal's structure and ground state.", "A distortion to a lower symmetry strains the crystal by up to 0.2% and shifts atoms by up to 0.01 Å, which is averaged out in the structure that is given."]}, "run_times": {"this_property": ["Our DFT code, r²SCAN single point with Bader charges (32 atoms, 200 k-points, spin-polarised): 18 min on 16 vCPUs (AMD EPYC)."]}}